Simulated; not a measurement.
{"formula": "Ca5Sn3S11", "space_group": "P-1", "property": "refractive index and optical absorption", "method": {"name": "r²SCAN+rVV10 by independent particles, moved to HSE06's gap, without excitons, local fields, phonons or spin–orbit coupling", "program": "dft", "known_error": "In our tests on 54 crystals with direct gaps over 1.2 eV, it missed the refractive index measured below the gap by 3% on average, while Abbe numbers were about a quarter too high, and absorption near the edge was often only half the measured."}, "notes": ["The onsets share the error of HSE06's gap. In our tests on 150 semiconductors to which it gave 1 to 4 eV, HSE06 missed the measured gap by 0.3 eV on average, and was up to about 1 eV too narrow in ionic ones.", "The remaining notes are on the crystal's structure and ground state.", "The gap in r²SCAN+rVV10 is typically 20 to 30% too narrow, by our tests."], "caution": "The crystal's structure or ground state is in some doubt; see the notes after the results.", "values": {"refractive_index_at_long_wavelengths": 2.28, "electronic_permittivity": 5.21, "refractive_index_at_589_nm": 2.41, "refractive_index_at_589_nm_by_polarisation": {"at 22° from b": 2.36, "at 38° from c": 2.41, "at 51° from a": 2.46}, "birefringence_at_long_wavelengths": 0.081, "birefringence_at_589_nm": 0.105, "abbe_number": 12, "onset_of_direct_absorption_at_1_per_μm_eV": 3.14, "onset_above_band_gap_eV": 0.09, "onset_of_direct_absorption_at_10_per_μm_eV": 3.49, "direct_absorption_at_589_nm_per_μm": 0, "efficiency_of_an_ideal_solar_cell_0.5_μm_thick_by_direct_absorption_percent": 3.3}, "structure": {"cell": {"a": 8.588, "b": 8.55, "c": 13.541, "alpha": 83.1, "beta": 86.9, "gamma": 76.83}, "sites": [["Ca", "2i", 0.0702, 0.4911, 0.2402], ["Ca", "2i", 0.1363, 0.947, 0.7782], ["Ca", "2i", 0.3034, 0.2446, 0.9801], ["Ca", "2i", 0.3637, 0.184, 0.5361], ["Ca", "2i", 0.4349, 0.552, 0.7325], ["Sn", "2i", 0.15, 0.7086, 0.4665], ["Sn", "2i", 0.2287, 0.7068, 0.018], ["Sn", "2i", 0.3877, 0.998, 0.2577], ["S", "2i", 0.0168, 0.2133, 0.8925], ["S", "2i", 0.0745, 0.2336, 0.6367], ["S", "2i", 0.1274, 0.6866, 0.6413], ["S", "2i", 0.1779, 0.5888, 0.8729], ["S", "2i", 0.1647, 0.1446, 0.1695], ["S", "2i", 0.3032, 0.4677, 0.4044], ["S", "2i", 0.3551, 0.4667, 0.1171], ["S", "2i", 0.2932, 0.9274, 0.431], ["S", "2i", 0.3724, 0.9022, 0.9484], ["S", "2i", 0.4139, 0.2367, 0.7711], ["S", "2i", 0.4388, 0.8715, 0.6643]], "relaxed_in": "r²SCAN+rVV10", "starting_structure": "a calculated one from the Alexandria database"}, "ground_state": {"method": "r²SCAN+rVV10", "program": "dft", "energy_above_hull_meV_per_atom": 89, "magnetic_order": "none"}, "notes_on_the_results": {"notes": ["Every transition is moved up by 0.63 eV, which makes the least direct gap 3.05 eV, as in HSE06. That is also its band gap.", "The transition across r²SCAN+rVV10's least direct gap, at Γ, is weak: its Kane energy 2|p|²/m is 0.78 eV, as a mean over polarisations. The first transition at that point whose mean Kane energy is 1 eV or more lies 0.23 eV higher.", "Some polarisation reaches 1 per μm at 3.07 eV, and at 3.30 eV all of them do, a spread of 0.24 eV. The first polarisation lies at 46° from b and the last at 39° from b, 74° apart.", "Up to 10 eV, the mean ε₂, smoothed by 0.1 eV, has peaks of 4.2 at 4.1 eV and 9.0 at 6.6 eV.", "Sunlight (AM1.5G) offers 1.6 mA/cm² above the band gap of 3.05 eV, of which a film 500 nm thick on a mirror, with no reflection at its front, absorbs 1.3. With only the radiative loss of a perfect absorber with that gap, a film's efficiency would be 3.3%.", "The remaining notes are on the crystal's structure and ground state.", "The crystal's relaxation moved far from the starting structure."]}, "run_times": {"this_property": ["HSE06 single point with band energies (38 atoms, 6 k-points, bands at 6 k-points): 54 s on 32 vCPUs (Intel Xeon).", "r²SCAN+rVV10 single point with independent-particle optics (38 atoms, 18 k-points, 382 bands, k·p interpolation between the k-points): 85 s on 16 vCPUs (AMD EPYC).", "r²SCAN+rVV10 single point with independent-particle optics (38 atoms, 18 k-points, 1 k-point for the optics, 116 empty bands): 2.2 min on 16 vCPUs (Intel Xeon).", "Together these used 87 vCPU-minutes."]}}